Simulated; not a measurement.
{"formula": "Ba12Pd6Sn", "space_group": "Im-3", "property": "orbital make-up of the electronic states", "method": {"name": "r²SCAN, with Löwdin's projections of the states", "program": "our DFT code", "known_error": "In our tests on 61 crystals, our DFT code and VASP agreed within 0.05 eV on a centre and 1 point on a share nine times in ten, but another choice of orbitals often changes a share by 10 to 60% of itself, and typically moves a centre by 0.1 eV, or by 0.3 for an early metal's d and 0.7 for a metal's p."}, "notes": ["Our DFT code projects the states on free atoms' orbitals, made orthogonal by Löwdin's method, and our own script averages over energy, so counts and shares are approximate.", "The values leave out spin–orbit coupling.", "The remaining notes are on the crystal's structure and ground state.", "r²SCAN can give a metal moments that are too large, or that the real one lacks, and can choose the wrong order."], "caution": "Some of these results are doubtful; see the notes after them.", "values": {"filled_shells": null, "shares_at_the_fermi_level_percent": null}, "structure": {"cell": {"a": 11.395}, "sites": [["Ba", "24g", 0, 0.1792, 0.3089], ["Pd", "12e", 0.1205, 0, 0.5], ["Sn", "2a", 0, 0, 0]], "relaxed_in": "r²SCAN", "starting_structure": "a calculated one from the Alexandria database"}, "ground_state": {"method": "r²SCAN", "program": "our DFT code", "energy_above_hull_meV_per_atom": 42, "magnetic_order": "ferromagnetic", "kind_of_order_is_decided_in_this_method": false}, "notes_on_the_results": {"notes": ["A run for this analysis departs from the ground state's: a moment differs by 1.00 μB. So one of the two isn't converged, or they are in different states. For that reason its figures, which follow, don't count as the crystal's values. Filled states per atom, of the shells that this analysis covers, with their centre, and in brackets their mean energies around the 10% and the 90% mark: Ba 5p, 6.0 electrons at −14.23 eV (−14.53 to −14.03); Pd 4d, 9.7 electrons at −2.70 eV (−3.33 to −2.10); Sn 5s, 1.8 electrons at −6.35 eV (−6.37 to −5.38); Sn 5p, 4.2 electrons at −0.95 eV (−1.61 to −0.26). Energies are from the Fermi level, and states are counted down to −12 eV, or −17 for Ba 5p, Sn 5s and Sn 5p. A shell may have gaps between its marks, and a little weight in a distant band can pull either one far out.", "A run for this analysis departs from the ground state's: a moment differs by 1.00 μB. So one of the two isn't converged, or they are in different states. For that reason its figures, which follow, don't count as the crystal's values. States at the Fermi level, per eV and per atom of each element: Ba 5d 0.755, Pd 4d 0.101, Sn 5s 0.002 and Sn 5p 0.658. So the states there are 69% Ba 5d, 5% Pd 4d, 5% Sn 5p and 21% in other orbitals. The d shell of Ba is wide enough to take in part of its neighbours' states, so its share can be too high. All the states, of both spins, per eV and atom: 0.689 at the Fermi level. Below it they average 0.653 over 0.3 eV and 0.690 over 1.5 eV, and above it 0.848 and 0.945. Within 1.5 eV of the Fermi level, and averaged over about 0.1 eV, that density is highest (1.75) at the upper end of that range. It is lowest (0.28) at the lower end of that range.", "The remaining notes are on the crystal's structure and ground state.", "The magnetic order is undecided, since a rougher run with opposed spins, which are slight within the atomic spheres, ended near or below parallel spins and wasn't followed up.", "In its magnetic order, a distortion strains the crystal by up to 0.3% and shifts atoms by up to 0.03 Å, which is averaged out in the structure that is given."]}, "run_times": {"this_property": ["Our DFT code, r²SCAN single point with density of states, 8 runs (19 atoms, 8×8×8 k-mesh for the density of states, spin-polarised): from 7.0 min (5×5×5 k-mesh) to 9.4 min (7×7×7 k-mesh) on 16 vCPUs, summing to 68 min.", "Of these, the runs added for the analysis of the shells (methods run: r²SCAN) used 9.7 vCPU-hours.", "Of these, the runs added for the analysis of the Fermi level (methods run: r²SCAN) used 8.5 vCPU-hours.", "A calculation may also rest on runs that weren't added for it."]}}